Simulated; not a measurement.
{"formula": "YPt6In", "space_group": "P4/mmm", "property": "electric field gradients and quadrupole couplings", "method": {"name": "r²SCAN", "program": "dft", "known_error": "These runs use's own PAW data, which differ from the ground state's."}, "notes": ["The gradients are for atoms at rest. Vzz is the tensor's principal value of largest size. A coupling is the size of eQVzz/h, for the isotope's tabulated quadrupole moment Q (Stone, IAEA, INDC(NDS)-0833, 2021). A site's number counts its element's sites in the structure's order.", "Spin–orbit coupling is left out, which can move the gradients at and beside Pt and In. In our tests it moved some heavy elements' by next to nothing, and Bi's in Bi₂Se₃ by over half."], "caution": "Some of these results are doubtful; see the notes after them.", "values": {"sites": {"Y": {"Vzz_1e21_V_per_m2": -0.02}, "Pt1": {"Vzz_1e21_V_per_m2": -14.6, "asymmetry": 0.0, "Vzz_axis": "along c"}, "Pt2": {"Vzz_1e21_V_per_m2": -4.38, "asymmetry": 0.0, "Vzz_axis": "along c"}, "Pt3": {"Vzz_1e21_V_per_m2": -8.16, "asymmetry": 0.1, "Vzz_axis": "at right angles to c"}, "In": {"Vzz_1e21_V_per_m2": -0.71, "asymmetry": 0.0, "isotope": "115In", "quadrupole_coupling_size_MHz": 13.3, "highest_NQR_line_MHz": 2.22}}}, "structure": {"cell": {"a": 4.067, "c": 8.07}, "sites": [["Y", "1a", 0, 0, 0], ["Pt", "1c", 0.5, 0.5, 0], ["Pt", "1d", 0.5, 0.5, 0.5], ["Pt", "4i", 0, 0.5, 0.2561], ["In", "1b", 0, 0, 0.5]], "relaxed_in": "r²SCAN", "starting_structure": "a calculated one from the Alexandria database"}, "ground_state": {"method": "r²SCAN", "program": "dft", "energy_above_hull_meV_per_atom": 0, "magnetic_order": "none"}, "notes_on_the_results": {"notes": ["By Löwdin's projections in the DFT code, Pt1's d orbitals hold 9.00 electrons, and dxy + dx²−y² − (dxz + dyz)/2 − dz² is +0.06, with z along the axis of Vzz; Pt2's d orbitals hold 9.02 electrons, and dxy + dx²−y² − (dxz + dyz)/2 − dz² is +0.06, with z along the axis of Vzz; Pt3's d orbitals hold 9.02 electrons, and dxy + dx²−y² − (dxz + dyz)/2 − dz² is +0.07, with z along the axis of Vzz. These counts move charge from anions to cations, so they compare only between sites with like neighbours, and to about 0.03 electron. A positive imbalance makes Vzz more positive, but uneven p orbitals, which aren't counted, often outweigh it.", "The gradient at Pt1, Pt2 and Pt3 is what is left of large parts that cancel.", "At Y and In, a coarser mesh of k-points may change the gradient by up to a quarter, or by 0.04 × 10²¹ V/m² where it is small.", "We haven't compared a gradient at Pt1, Pt2 and Pt3 with measurement, so the known error doesn't cover it.", "At Y the asymmetry comes out as 0.00. Only Vzz is given as a value, and it shows only that the gradient is near zero, since in a metal so small a one may be mostly the k-mesh's noise."]}, "run_times": {"this_property": ["r²SCAN single point with electric field gradients (8 atoms, 2,744 k-points): 97 s on 4 vCPUs (Intel Xeon).", "r²SCAN single point with electric field gradients on a coarser k-mesh as a check (8 atoms, 1,440 k-points): 42 s on 4 vCPUs (Intel Xeon).", "r²SCAN single point (8 atoms, 648 k-points): 22 s on 4 vCPUs (AMD EPYC).", "Together these used 11 vCPU-minutes."]}}